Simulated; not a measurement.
{"material": "amorphous SiO₂/largely crystalline HfO₂ with an oxide layer of 75% La and 25% Al", "family": "dipole layers between amorphous silica and largely crystalline hafnia", "design": {"dopant": "La", "codopant": "Al", "share": 25}, "added_cations_1e14_per_cm2": {"Al": 1.81, "La": 5.44}, "method": "Learned potentials made this structure. NEP89 quenched the two films, and PET-MAD relaxed them, and then, with every mass set to 25 u, melted the middle of the stack at 5000 K, held it at 3200 K for 4.5 ps, cooled it to 1400 K in 9 ps and then to 100 K, and relaxed it. r²SCAN at 500 eV (PAW, Γ point, dipole correction) then relaxed it for up to 12 steps, towards 0.12 eV/Å. Atoms tagged 0 stayed where the potentials put them, and those tagged 2 moved as one body. The undoped stacks' and crystalline oxides' values were calculated beforehand in the DFT code, with the same PAW files. A threshold shift is the vacuum step of a blank, which is the same stack with a layer of HfO₂, less this stack's.", "check_against_measurements": "This method missed its check: for six elements, differences between mean shifts were 0.32 V off, where 0.25 was allowed and predicting no change gives 0.44. That supports a large change's direction, and not its size. The other quantities are unchecked. Measured with Al alone, in other stacks: +40 mV for each 10¹⁴/cm² (Suarez-Segovia et al., IEEE Electron Device Letters), and +0.12 V for 0.56 nm of its oxide (Zheng et al., IEEE Transactions on Electron Devices, 2022).", "limits": "There is no silicon channel, gate metal or fixed charge, and the layer was put at the interface by hand. The potentials have no explicit long-range electrostatics. PET-MAD's energies favour large dipoles more than r²SCAN's do, so it probably exaggerates differences between layers. The slab's free faces can set its gap. The melt's height is fixed by an assumed volume for each oxide, which the added thickness mostly repeats.", "note": "This is one small glass. Its step scatters from glass to glass by 0.6 to 1.2 V, depending on the layer, so only the mean of many is a prediction. A state's shares are as the DFT code divides it among the atoms, and another division would give other shares.", "zero_of_the_shifts": "The blank only adds HfO₂ to HfO₂, which should shift nothing, yet its vacuum step lies 0.26 ± 0.05 V from that of the stack with no layer, for an unknown cause. So the zero of these shifts is unsure by about that much, and those from the blank were mostly more negative than the measured ones.", "threshold_shift_of_all_cells_V": {"mean": -0.486, "standard_error": 0.073, "cells": 128, "mean_from_the_stack_with_no_layer": -0.221}, "r2SCAN": {"vacuum_step_hafnia_less_silica_eV": -0.328, "slab_gap_eV": 4.033, "highest_filled_state_shares": {"O": 0.95, "Si": 0.0, "Hf": 0.04, "La": 0.01, "Al": 0.0}, "lowest_empty_state_shares": {"O": 0.6, "Si": 0.04, "Hf": 0.06, "La": 0.28, "Al": 0.02}, "threshold_shift_V": -0.726, "largest_force_left_eV_per_angstrom": 0.158, "dopants": {"Al": {"effective_coordination_number": 3.95, "oxygen_bond_angstrom": 1.763, "share_of_its_oxygens_on_Si": 0.14, "share_of_its_oxygens_on_Hf": 0.43}, "La": {"effective_coordination_number": 4.92, "oxygen_bond_angstrom": 2.387, "share_of_its_oxygens_on_Si": 0.36, "share_of_its_oxygens_on_Hf": 0.52}}, "Si_O_Si_bridges": 44, "oxygens_on_one_Si": 8, "O_O_bonds": 0}, "structure_from_the_learned_potentials": {"cell_angstrom": [10.5, 10.5, 29.0], "elements": "O Si O O O Si Si Si Si O O Si O O Si O O Si O O O Si O O O O O Si Si Si O O O O O Si O Si O Si O O O Si Si O O O Si Si O O Si O Si O O O O O O Si O O Si O O O O O O Si Hf O O Hf O Hf O Hf O O Hf O Hf O O O O O Hf Hf Hf O O Hf O O O Hf O Hf O Hf O O O O Hf Hf Hf Hf O Hf O O O Hf O O O O O Hf O Hf O O O O Hf O O O O Hf O O O O O Hf O O O La La La O O O O Al La O O Al O O La La O O O", "tags": "00010110100001111010110111100011010001011100000110011110100001100101011122221121112222111111222122112222111122111222211221212211111221112122221111111111111111111111", "positions_angstrom": [[9.705, 2.914, 5.177], [5.353, 4.503, 6.588], [2.316, 9.972, 5.701], [6.234, 3.547, 10.467], [0.91, 6.389, 7.517], [9.005, 5.833, 11.864], [6.662, 9.779, 10.869], [0.956, 6.766, 5.918], [1.298, 7.013, 11.525], [6.154, 0.969, 7.783], [7.594, 1.298, 5.615], [10.492, 2.656, 8.327], [0.578, 3.699, 7.232], [7.435, 8.525, 10.132], [4.942, 2.605, 10.923], [1.344, 7.182, 9.916], [2.145, 10.126, 10.151], [9.18, 1.547, 5.953], [5.424, 10.023, 9.868], [6.654, 5.392, 6.208], [1.241, 3.567, 11.586], [2.595, 9.482, 11.568], [1.204, 1.643, 8.705], [3.232, 1.242, 14.985], [9.274, 9.729, 12.405], [5.273, 1.678, 12.136], [9.209, 4.246, 11.961], [7.882, 5.614, 7.214], [3.874, 9.891, 6.238], [2.011, 6.292, 8.703], [10.433, 6.523, 12.296], [6.317, 6.175, 9.895], [5.508, 2.968, 6.07], [2.457, 5.894, 11.866], [10.183, 0.298, 5.604], [0.75, 9.684, 6.167], [4.953, 0.424, 5.535], [7.669, 7.103, 9.497], [9.308, 1.839, 7.552], [2.452, 4.465, 11.018], [10.067, 10.431, 9.945], [3.865, 3.798, 11.303], [0.666, 5.363, 5.095], [6.073, 1.426, 6.217], [3.725, 6.947, 6.4], [9.153, 5.271, 6.369], [5.13, 4.514, 8.209], [2.254, 4.855, 9.443], [10.193, 3.191, 11.256], [10.303, 4.247, 5.91], [4.221, 5.457, 5.943], [9.946, 3.338, 9.667], [0.961, 0.078, 9.144], [2.691, 0.116, 12.716], [6.313, 4.615, 9.297], [3.804, 10.355, 7.802], [9.862, 1.738, 11.816], [2.442, 7.147, 5.464], [4.506, 8.368, 6.163], [0.769, 9.697, 7.8], [0.193, 8.203, 5.701], [9.237, 0.336, 11.277], [7.677, 0.538, 10.843], [7.91, 7.113, 7.864], [4.909, 0.551, 8.752], [1.404, 8.478, 12.191], [7.689, 4.542, 8.435], [4.39, 1.862, 9.568], [3.37, 6.848, 7.997], [3.775, 8.43, 11.412], [8.839, 6.35, 10.328], [2.502, 10.433, 14.372], [0.966, 6.634, 23.467], [0.957, 2.632, 21.898], [0.965, 5.158, 22.083], [4.463, 1.38, 23.479], [9.748, 1.334, 19.648], [4.462, 7.618, 19.793], [2.715, 5.484, 23.899], [1.004, 2.389, 19.766], [7.976, 6.205, 18.296], [7.806, 8.904, 18.059], [6.213, 4.044, 22.373], [6.215, 0.232, 23.905], [0.962, 1.377, 23.478], [7.961, 10.411, 22.084], [4.445, 0.977, 18.189], [5.618, 6.533, 14.418], [2.733, 9.036, 20.283], [4.638, 6.296, 18.083], [6.129, 10.298, 18.422], [4.479, 2.381, 19.776], [7.964, 6.633, 23.469], [4.46, 7.881, 21.891], [0.963, 10.412, 22.077], [7.952, 2.747, 16.266], [2.712, 2.674, 23.853], [7.959, 2.634, 21.893], [2.727, 1.233, 20.139], [2.78, 10.317, 18.683], [6.216, 7.924, 23.846], [7.963, 1.382, 23.477], [4.464, 10.409, 22.09], [2.713, 4.042, 22.377], [9.674, 3.793, 20.247], [6.232, 1.218, 19.978], [4.341, 8.942, 18.229], [3.408, 9.105, 14.682], [6.213, 9.295, 22.374], [9.712, 9.298, 22.363], [7.97, 2.301, 19.738], [9.716, 5.127, 18.714], [7.918, 3.715, 18.208], [4.464, 6.628, 23.474], [2.707, 7.926, 23.844], [9.706, 2.678, 23.855], [7.959, 7.883, 21.884], [0.937, 7.73, 19.709], [2.74, 6.555, 19.841], [9.714, 5.489, 23.897], [4.463, 5.157, 22.084], [7.804, 6.24, 12.85], [9.714, 7.929, 23.834], [2.681, 5.022, 18.407], [4.46, 2.63, 21.894], [2.712, 9.295, 22.369], [9.834, 2.265, 16.183], [0.885, 3.766, 18.276], [9.709, 6.502, 20.135], [6.214, 9.065, 20.131], [8.019, 7.724, 19.765], [9.715, 0.234, 23.895], [6.214, 5.482, 23.897], [9.7, 8.98, 20.142], [0.834, 6.269, 18.216], [6.23, 5.072, 18.709], [2.709, 0.232, 23.898], [6.201, 6.509, 20.104], [7.963, 5.161, 22.082], [0.966, 7.883, 21.88], [6.21, 2.675, 23.848], [9.712, 4.046, 22.378], [6.271, 3.764, 20.257], [1.479, 1.245, 17.936], [7.673, 4.537, 15.454], [5.479, 0.458, 14.076], [5.312, 7.079, 12.204], [1.619, 2.739, 16.051], [6.801, 1.755, 15.108], [2.693, 3.772, 20.17], [7.624, 1.173, 17.87], [1.251, 9.036, 18.147], [7.321, 6.01, 14.63], [4.334, 7.604, 16.093], [8.169, 7.343, 15.357], [6.001, 9.309, 16.186], [7.65, 8.726, 16.271], [0.996, 10.298, 14.889], [8.872, 9.818, 15.705], [10.012, 8.672, 14.126], [9.894, 0.039, 17.61], [6.241, 9.247, 12.333], [2.623, 4.74, 16.453], [4.551, 3.803, 18.356]]}, "structure_after_r2SCAN": {"cell_angstrom": [10.5, 10.5, 29.0], "elements": "O Si O O O Si Si Si Si O O Si O O Si O O Si O O O Si O O O O O Si Si Si O O O O O Si O Si O Si O O O Si Si O O O Si Si O O Si O Si O O O O O O Si O O Si O O O O O O Si Hf O O Hf O Hf O Hf O O Hf O Hf O O O O O Hf Hf Hf O O Hf O O O Hf O Hf O Hf O O O O Hf Hf Hf Hf O Hf O O O Hf O O O O O Hf O Hf O O O O Hf O O O O Hf O O O O O Hf O O O La La La O O O O Al La O O Al O O La La O O O", "tags": "00010110100001111010110111100011010001011100000110011110100001100101011122221121112222111111222122112222111122111222211221212211111221112122221111111111111111111111", "positions_angstrom": [[9.705, 2.914, 5.177], [5.353, 4.503, 6.588], [2.316, 9.972, 5.701], [6.235, 3.542, 10.444], [0.91, 6.389, 7.517], [9.042, 5.87, 11.92], [6.725, 9.869, 10.848], [0.956, 6.766, 5.918], [1.344, 7.021, 11.508], [6.154, 0.969, 7.783], [7.594, 1.298, 5.615], [10.492, 2.656, 8.327], [0.578, 3.699, 7.232], [7.409, 8.53, 10.155], [4.946, 2.6, 10.885], [1.347, 7.184, 9.904], [2.211, 10.103, 10.078], [9.18, 1.547, 5.953], [5.468, 10.062, 9.865], [6.654, 5.392, 6.208], [1.25, 3.6, 11.552], [2.668, 9.545, 11.529], [1.204, 1.643, 8.705], [3.486, 1.606, 14.724], [9.341, 9.734, 12.376], [5.33, 1.647, 12.055], [9.24, 4.277, 11.973], [7.882, 5.614, 7.214], [3.874, 9.891, 6.238], [2.011, 6.292, 8.703], [10.487, 6.558, 12.301], [6.32, 6.181, 9.89], [5.508, 2.968, 6.07], [2.492, 5.899, 11.848], [10.183, 0.298, 5.604], [0.75, 9.684, 6.167], [4.953, 0.424, 5.535], [7.668, 7.114, 9.51], [9.308, 1.839, 7.552], [2.481, 4.473, 10.999], [10.123, 10.423, 9.945], [3.864, 3.765, 11.304], [0.666, 5.363, 5.095], [6.073, 1.426, 6.217], [3.725, 6.947, 6.4], [9.153, 5.271, 6.369], [5.13, 4.514, 8.209], [2.279, 4.856, 9.424], [10.203, 3.216, 11.248], [10.303, 4.247, 5.91], [4.221, 5.457, 5.943], [9.943, 3.353, 9.657], [0.997, 0.077, 9.134], [2.594, 0.253, 12.593], [6.314, 4.626, 9.297], [3.804, 10.355, 7.802], [9.911, 1.758, 11.813], [2.442, 7.147, 5.464], [4.506, 8.368, 6.163], [0.769, 9.697, 7.8], [0.193, 8.203, 5.701], [9.304, 0.353, 11.267], [7.771, 0.591, 10.765], [7.91, 7.113, 7.864], [4.909, 0.551, 8.752], [1.524, 8.482, 12.158], [7.689, 4.542, 8.435], [4.369, 1.87, 9.532], [3.37, 6.848, 7.997], [3.879, 8.532, 11.407], [8.82, 6.381, 10.387], [2.855, 10.692, 14.24], [1.66, 7.08, 23.245], [1.652, 3.078, 21.677], [1.66, 5.603, 21.861], [5.158, 1.826, 23.258], [10.413, 1.771, 19.352], [5.192, 8.04, 19.596], [3.41, 5.929, 23.677], [1.662, 2.835, 19.544], [8.752, 6.671, 18.062], [8.417, 9.357, 17.877], [6.908, 4.489, 22.151], [6.91, 0.678, 23.684], [1.657, 1.823, 23.257], [8.656, 10.856, 21.863], [5.096, 1.432, 17.98], [5.805, 6.935, 14.501], [3.387, 9.491, 20.078], [5.317, 6.745, 17.855], [6.752, 10.727, 18.233], [5.165, 2.854, 19.551], [8.659, 7.079, 23.248], [5.155, 8.326, 21.67], [1.658, 10.858, 21.856], [8.456, 3.149, 16.139], [3.407, 3.12, 23.632], [8.654, 3.079, 21.672], [3.388, 1.698, 19.934], [3.428, 10.792, 18.496], [6.911, 8.369, 23.625], [8.658, 1.827, 23.256], [5.159, 10.854, 21.869], [3.408, 4.487, 22.156], [10.428, 4.208, 20.058], [6.914, 1.659, 19.754], [4.966, 9.384, 18.068], [4.025, 9.554, 14.404], [6.908, 9.741, 22.153], [10.408, 9.744, 22.142], [8.653, 2.745, 19.558], [10.427, 5.581, 18.549], [8.731, 4.147, 18.083], [5.159, 7.074, 23.252], [3.402, 8.372, 23.623], [10.401, 3.123, 23.634], [8.654, 8.329, 21.663], [1.621, 8.193, 19.512], [3.443, 7.005, 19.622], [10.41, 5.934, 23.675], [5.158, 5.603, 21.862], [7.892, 6.24, 12.976], [10.409, 8.374, 23.613], [3.403, 5.489, 18.238], [5.155, 3.075, 21.672], [3.407, 9.74, 22.148], [10.389, 2.923, 15.856], [1.611, 4.238, 18.055], [10.407, 6.936, 19.976], [6.87, 9.496, 19.941], [8.71, 8.142, 19.553], [10.41, 0.679, 23.673], [6.909, 5.927, 23.676], [10.39, 9.428, 19.901], [1.512, 6.754, 18.02], [6.972, 5.488, 18.307], [3.404, 0.677, 23.676], [6.928, 6.927, 19.771], [8.658, 5.606, 21.86], [1.661, 8.328, 21.659], [6.905, 3.12, 23.627], [10.407, 4.491, 22.156], [6.95, 4.222, 19.968], [2.121, 1.714, 17.693], [7.532, 5.056, 15.972], [5.947, 0.806, 14.115], [5.482, 7.307, 12.277], [2.204, 3.329, 15.86], [7.382, 2.316, 14.792], [3.391, 4.219, 19.958], [8.224, 1.651, 17.577], [1.942, 9.482, 17.933], [7.452, 6.342, 14.777], [4.462, 7.986, 16.049], [8.477, 7.682, 15.25], [6.506, 9.823, 16.086], [8.095, 9.132, 16.137], [1.514, 10.259, 15.016], [9.322, 10.182, 15.507], [10.368, 8.837, 14.086], [10.574, 0.429, 17.328], [6.373, 9.426, 12.35], [3.259, 5.443, 16.237], [5.2, 4.24, 18.093]]}, "run_times": ["melt and quench of 2 cells with the learned potential PET-MAD, 64 runs (164 atoms): 2,437 to 4,564 s each on 4 vCPUs (AMD EPYC, Intel Xeon).", "r²SCAN relaxation, 128 runs (164 atoms): 139 to 1,220 s each on 16 vCPUs (AMD EPYC, Intel Xeon).", "HSE06 single point, 4 runs (164 atoms): 522 to 1,167 s each on 16 vCPUs (AMD EPYC, Intel Xeon)."]}